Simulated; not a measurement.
{"formula": "Zn2PN3", "space_group": "Cmc2_1", "property": "relaxed structure and ground state", "method": {"name": "B3LYP", "program": "dft", "in_general": "The crystal is relaxed with density functional theory in a plane-wave PAW code, using B3LYP, a hybrid functional that was fitted to molecules, with a fifth of exact exchange, with spin. DFT starts from a learned potential's guess (PET-MAD or PET-OMat) where that lies near the starting structure, and from the starting structure too where the guess goes far. A few collinear magnetic orders are tried wherever a moment survives, and the relaxation keeps the starting symmetry unless such an order lowers it. All this is at 0 K, for perfectly ordered crystals, without zero-point energy, spin–orbit coupling, a Hubbard U or long-range dispersion forces. Here r²SCAN relaxes each crystal first and searches its magnetic orders. B3LYP then relaxes it again on a coarser k-mesh, and its energy is corrected to the usual mesh by the change that r²SCAN shows between the two. In HSE06, where we tested it, that leaves an error of about 2 meV per atom in an insulator, and up to 20 in a metal. Where both functionals give a crystal no moments and a gap of over 0.15 eV, and r²SCAN shows that the coarser mesh displaces its structure, that is corrected in the same way."}, "values": {"volume_Å3_per_atom": 10.76, "density_g_per_cm3": 5.24, "formation_energy_eV_per_atom": -0.394, "band_gap_eV": 4.36, "least_direct_gap_eV": 5.2, "magnetic_order": "none"}, "structure": {"cell": {"a": 9.431, "b": 5.504, "c": 4.976}, "sites": [["Zn", "8b", 0.1653, 0.1588, 0], ["P", "4a", 0, 0.341, 0.4856], ["N", "4a", 0, 0.3833, 0.8303], ["N", "8b", 0.1432, 0.1973, 0.4045]], "relaxed_in": "B3LYP", "starting_structure": "a calculated one from the Materials Project", "before_relaxation": {"space_group": "Cmc2_1", "cell": {"a": 9.332, "b": 5.45, "c": 4.93}, "sites": [["Zn", "8b", 0.1648, 0.1592, 0], ["P", "4a", 0, 0.3404, 0.4871], ["N", "4a", 0, 0.3821, 0.8326], ["N", "8b", 0.1441, 0.1962, 0.4048]]}}, "notes_on_the_results": {"notes": ["Relaxed Zn₂PN₃: space group Cmc2_1, 12 atoms in the primitive cell, 10.76 Å³ per atom, 5.24 g/cm³", "Neighbours: Zn has 4 N (3 at 2.03 and 1 at 2.16 Å) [ZnN₄ tetrahedron, angles 105 to 114°]. P has 4 N (2 at 1.62, 1 at 1.70 and 1 at 1.73 Å). N1 has 2 P at 1.70 and 1.73 Å (125° apart) and 2 Zn at 2.16 Å. N2 has 1 P at 1.62 Å and 3 Zn at 2.03 Å. The shortest Zn–Zn distance is 3.04 Å.", "Formation energy: −0.394 eV per atom, from hcp Zn (space group P6_3/mmc), black P (space group Cmce; measured enthalpies usually start from red P or else from white P, which lies higher) and N₂ molecules.", "Magnetism: no moments.", "r²SCAN had relaxed the crystal to 10.44 Å³ per atom.", "Band gap (B3LYP): 4.36 eV, indirect, from a point near k = (1, 0.32, 0) to Γ. The least direct gap is 5.20 eV, at Γ. On this structure r²SCAN's gap is 2.91 eV, and its least direct gap is 3.68 eV. Here k is in the reciprocal axes of the conventional cell."]}, "run_times": {"this_calculation": ["r²SCAN single point, 4 runs (12 atoms): from 9 s (36 k-points) to 21 s (300 k-points) on 4 vCPUs, summing to 54 s.", "r²SCAN relaxation (12 atoms, 72 k-points, 6 steps): 11 s on 4 vCPUs (AMD EPYC).", "B3LYP relaxation (12 atoms, 36 k-points, 6 steps): 36 s on 16 vCPUs (AMD EPYC).", "r²SCAN single point with band energies, 3 runs (12 atoms, 72 k-points): from 10 s (bands at 6 k-points) to 24 s (bands at 101 k-points) on 4 vCPUs, summing to 49 s.", "B3LYP single point with band energies (12 atoms, 105 k-points, bands at 2 k-points): 37 s on 16 vCPUs (AMD EPYC).", "Together these used 27 vCPU-minutes."]}}